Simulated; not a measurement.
{"formula": "Ti8In2C3N3", "space_group": "P-3m1", "property": "plasma frequency and Fermi velocity", "method": {"name": "r²SCAN", "program": "The DFT code and BoltzTraP2 26.3.1", "known_error": "In our tests on 28 metals, its plasma frequencies missed the measured ones by 13% in the median and were mostly too high, most of all in the magnets Fe and FeSn, at 1.7 and 2.6 times the measured."}, "notes": ["BoltzTraP2 interpolated the bands from 2114 irreducible k-points. The sums over the Fermi surface are at 300 K, without spin–orbit coupling. The plasma frequency is Drude's, unscreened. All electrons are taken to have one mean free path λ, which isn't calculated. Correlations that make electrons heavier are left out."], "values": {"plasma_frequency_eV": 2.18, "rms_fermi_velocity_1e5_m_per_s": 2.62, "resistivity_times_mean_free_path_1e-16_ohm_m2": 28.6, "lowest_plasma_frequency_eV": 1.47, "highest_plasma_frequency_eV": 2.46, "resistivity_times_mean_free_path_along_best_axis_1e-16_ohm_m2": 22.8, "resistivity_times_mean_free_path_along_worst_axis_1e-16_ohm_m2": 59.3}, "structure": {"cell": {"a": 3.073, "c": 23.864}, "sites": [["Ti", "2c", 0, 0, 0.1503], ["Ti", "2c", 0, 0, 0.3532], ["Ti", "2d", "1/3", "2/3", 0.05], ["Ti", "2d", "1/3", "2/3", 0.4484], ["In", "2d", "1/3", "2/3", 0.2527], ["C", "1a", 0, 0, 0], ["C", "2d", "1/3", "2/3", 0.8931], ["N", "1b", 0, 0, 0.5], ["N", "2d", "1/3", "2/3", 0.6018]], "relaxed_in": "r²SCAN", "starting_structure": "a calculated one from the Open Quantum Materials Database"}, "ground_state": {"method": "r²SCAN", "program": "dft", "energy_above_hull_meV_per_atom": 20, "magnetic_order": "none"}, "notes_on_the_results": {"notes": ["The plasma frequency is 2.46 eV in the ab plane and 1.47 along c, with a root mean square of 2.18. On their own k-mesh, these sums have 0.32 states per eV and atom at the Fermi level.", "The resistivity times λ is 22.8 × 10⁻¹⁶ Ω m² in the ab plane and 59.3 along c, with a harmonic mean of 28.6."]}, "run_times": {"this_property": ["r²SCAN single point with band energies, 10 runs (16 atoms, 338 k-points): from 8 s (bands at 54 k-points) to 41 s (bands at 1,057 k-points) on 16 vCPUs (AMD EPYC), summing to 4.0 min.", "BoltzTraP2, band interpolation and Boltzmann transport, 5 runs (16 atoms, 7 bands): from 3 s (54 irreducible k-points) to 23 s (2,114 irreducible k-points) on 4 vCPUs (AMD EPYC), summing to 38 s.", "Together these used 66 vCPU-minutes."]}}